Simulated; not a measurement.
{"material": "amorphous Ta₈₄Si₁₆ oxide", "nominal_atomic_percent": {"O": 70.76, "Si": 4.68, "Ta": 24.56}, "how_its_cells_were_made": "The learned potential PET-MAD-S 1.6 cooled 6 melts of about 98 atoms (starting temperature 4100 to 4400 K) at 90 to 98 K/ps, with its pressure corrected to DFT's, to 45% of their starting temperature, and then to 300 K in a few ps. VASP, in r²SCAN+rVV10 without spin, then relaxed each glass's atoms and volume at 0 K. Springs kept the hot anions from pairing. So fast a quench leaves more disorder than a real glass has, and the composition may really crystallise or unmix.", "cell": "Number 6 of 6. One cell's values scatter about the glass's.", "atoms_in_the_cell": {"O": 70, "Si": 5, "Ta": 24}, "structure": {"method": "A learned potential's quench, last relaxed in r²SCAN+rVV10 by our DFT code.", "cubic_cell_side_angstrom": 11.297, "positions_angstrom": {"O": [[1.65, 0.99, 3.16], [6.19, 8.71, 8.64], [1.97, 7.32, 4.2], [9.24, 1.83, 7.15], [11.13, 2.99, 2.63], [1.31, 9.75, 4.55], [6.62, 1.88, 0.61], [4.79, 0.33, 1.65], [3.78, 5.03, 10.75], [0.7, 9.02, 7.32], [3.0, 9.84, 8.35], [11.12, 0.13, 6.5], [8.06, 10.74, 9.1], [5.58, 11.17, 10.5], [10.13, 5.14, 9.75], [6.25, 5.78, 9.32], [11.21, 7.46, 0.2], [8.83, 9.53, 4.04], [7.94, 9.72, 0.29], [10.43, 7.86, 5.34], [1.52, 8.94, 1.76], [2.72, 3.58, 1.79], [5.24, 6.95, 6.94], [9.89, 5.04, 1.35], [6.27, 9.55, 2.54], [8.39, 6.76, 8.41], [0.64, 10.04, 10.96], [2.03, 3.4, 9.29], [5.01, 9.89, 6.52], [7.44, 0.15, 6.63], [10.18, 4.17, 5.28], [3.48, 2.69, 4.22], [1.04, 2.39, 5.21], [8.28, 0.25, 2.39], [3.86, 10.18, 3.63], [4.09, 7.89, 2.42], [5.79, 8.2, 11.29], [2.88, 7.94, 6.52], [7.69, 8.05, 5.77], [8.58, 5.11, 3.63], [10.15, 9.13, 1.63], [3.86, 7.46, 9.34], [10.43, 0.68, 4.04], [8.46, 6.76, 11.03], [8.68, 2.81, 1.91], [7.98, 7.66, 2.1], [5.27, 4.45, 5.35], [11.12, 3.76, 7.63], [7.57, 3.03, 5.2], [7.61, 5.36, 6.1], [8.15, 4.02, 8.26], [2.31, 0.26, 6.29], [2.63, 4.03, 6.67], [10.69, 6.67, 2.97], [1.75, 0.7, 9.18], [10.62, 2.2, 10.08], [1.04, 4.62, 4.04], [5.6, 5.96, 1.01], [4.93, 1.72, 6.69], [6.45, 3.82, 2.49], [4.2, 2.14, 11.01], [10.59, 0.57, 0.97], [9.3, 9.67, 6.75], [10.76, 11.09, 8.9], [6.16, 6.41, 3.63], [1.64, 1.71, 0.23], [0.81, 6.07, 6.43], [5.91, 0.33, 4.12], [7.58, 4.18, 11.21], [0.95, 4.31, 0.01]], "Si": [[0.26, 8.95, 0.75], [5.26, 1.09, 0.28], [9.11, 8.77, 5.43], [7.29, 3.23, 1.19], [5.19, 10.76, 2.94]], "Ta": [[6.84, 4.69, 4.14], [1.01, 7.87, 5.87], [0.78, 4.2, 6.09], [9.84, 1.4, 2.39], [4.07, 3.19, 5.86], [7.08, 6.88, 7.08], [0.87, 0.38, 4.92], [0.46, 0.66, 10.61], [6.76, 9.77, 10.12], [0.16, 3.79, 9.68], [8.77, 3.53, 6.53], [5.0, 6.47, 10.46], [8.25, 5.29, 9.74], [4.18, 8.48, 7.71], [1.76, 2.86, 3.19], [9.3, 11.26, 7.69], [2.58, 8.76, 3.25], [9.66, 6.89, 1.17], [5.91, 7.45, 2.04], [1.41, 10.78, 7.79], [5.79, 0.16, 6.0], [2.75, 3.44, 11.08], [8.34, 9.69, 2.2], [10.44, 4.88, 3.23]]}}, "density": {"method": "The volume that VASP's r²SCAN+rVV10 gave after the learned potential's quench.", "known_error": "It was 4% from the measured density (root mean square) in 45 oxide glasses and dense films.", "g_per_cm3": 6.45}, "thermal_conductivity": {"method": "Calculated by the harmonic theory of Allen and Feldman, in r²SCAN+rVV10 without spin, by our plane-wave PAW DFT code. That relaxed the cell's atoms again at its volume, to 0.003 eV/Å, and found its force constants by perturbation theory, at 500 eV and Γ. They were interpolated to 4×4×4 wavevectors, with the long-ranged forces of the Born charges. A mode's diffusivity sums its couplings to the others by the heat flux, and we gave that sum's delta function a Gaussian's standard deviation of 1.2 meV, which is four spacings of the lower half of the modes. The modes have Bose–Einstein statistics, and the structure is frozen at every temperature. Anharmonicity, the long free paths of sound waves, any electrons' heat and a film's interfaces are left out.", "known_error": "It usually reads low, and it failed its check on films. For about 55 bulk oxide glasses at room temperature, it gave a median 0.8 of the measured value, and 0.65 to 1.1 for eight in ten. About a quarter of those were measured as diffusivities, which we multiplied by our own heat capacities. For 19 oxide and nitride films the median was 0.8 too, but that range was 0.5 to 1.6, and it predicted the changes between one laboratory's films no better than assuming none. In–Zn and In–Ga–Zn oxides read 0.45 to 0.75, and no oxide of Hf or Zr could be checked. Other temperatures are nearly unchecked, and the cold values can be much lower still, as Si₃N₄'s was at 100 K.", "cautions": ["Some of these results are doubtful; see the notes after them."], "at_300_k_w_per_m_k": 0.638, "along_x_y_and_z_at_300_k_w_per_m_k": [0.641, 0.634, 0.638], "by_temperature_w_per_m_k": {"100 K": 0.345, "150 K": 0.457, "200 K": 0.536, "250 K": 0.594, "300 K": 0.638, "400 K": 0.697, "500 K": 0.733, "600 K": 0.755}, "notes_on_the_results": {"cautions": ["In this cell, some interpolated modes away from Γ are imaginary, and are left out.", "In this cell, halving or doubling the Gaussian changes the value at 100 K by 11%."]}}, "dielectric_response": {"method": "Perturbation theory in r²SCAN+rVV10 by our DFT code, on a shifted 2×2×2 mesh, with the ions' part from the harmonic modes at Γ. One soft mode can dominate that part in a cell.", "known_error": "These weren't themselves checked against measurements. In 356 oxide cells both constants were a median 2% above those of a method in VASP, whose static constant erred by about 25% against measured oxides. That one was 1.6 to 1.8 times too high for five of nine films with much La or Zr, and only 0.4 to 0.6 of the four highest measured constants, those of Nb₂O₅, SrTa₂O₆, LaLuO₃ and a bismuth borate.", "electronic_dielectric_constant": 3.79, "static_dielectric_constant": 18.5, "mean_born_charges_e": {"O": -2.35, "Si": 4.08, "Ta": 6.02}}, "run_times": ["r²SCAN+rVV10 relaxation, perturbation theory with a field and Allen–Feldman sums in our DFT code (99 atoms): 585 s on 16 vCPUs (AMD EPYC)."]}